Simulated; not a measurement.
{"formula": "K2AgRhF6", "space_group": "Fm-3m", "property": "effective masses", "method": {"name": "r²SCAN without spin–orbit coupling or phonons, as the bare bands' conductivity masses, averaged over each edge's carriers at 300 K", "program": "The DFT code and BoltzTraP2 26.3.1"}, "notes": ["The distance to the next band is the least at one k-point, among the states within 0.1 eV of the edge.", "Spin–orbit coupling splits a degenerate valence top, and in our tests on nine cubic crystals made the holes' density-of-states mass 1.8 times lighter.", "The remaining notes are on the crystal's structure and ground state.", "r²SCAN puts Cu's and Ag's filled d levels too high, so such a compound's gap is typically 1 to 2 eV too narrow, and can close."], "caution": "Some of these results are doubtful; see the notes after them.", "structure": {"cell": {"a": 8.597}, "sites": [["K", "8c", 0.25, 0.25, 0.25], ["Ag", "4a", 0, 0, 0], ["Rh", "4b", 0.5, 0.5, 0.5], ["F", "24e", 0.2689, 0, 0]], "relaxed_in": "r²SCAN", "starting_structure": "a calculated one from the Materials Project"}, "values": {"electron_mass_mₑ": 1.0, "electron_density_of_states_mass_mₑ": 2.1, "effective_density_of_conduction_states_at_300_K_per_cm3": 7.7e+19, "conduction_bottom_at": "X", "distance_to_the_next_conduction_band_eV": 1.05, "hole_mass_mₑ": 15, "hole_density_of_states_mass_mₑ": 30, "effective_density_of_valence_states_at_300_K_per_cm3": 4.2e+21, "valence_top_at": "Γ", "distance_to_the_next_valence_band_eV": 0.0}, "ground_state": {"method": "r²SCAN", "program": "dft", "energy_above_hull_meV_per_atom": 16, "magnetic_order": "none"}, "notes_on_the_results": {"notes": ["Three bands meet at the valence top, to within 5 meV.", "HSE06 puts the valence top at L, so the holes' masses may differ from these.", "The gap of these bands, 2.05 eV, is well under HSE06's with spin–orbit coupling, 3.66, but HSE06 can overstate the gaps of such compounds, so either may be the nearer.", "The remaining notes are on the crystal's structure and ground state.", "The crystal lies 16 meV per atom above another structure of this formula, one from our own calculations in space group P2_1/c."], "on_the_method": {"known_error": "We have no test on bands as narrow as its holes', whose masses depend strongly on the functional, and whose real carriers often hop as small polarons."}}, "run_times": {"this_property": ["r²SCAN single point with band energies, 3 runs (10 atoms, 4×4×4 k-mesh): from 12 s (bands at 54 k-points) to 18 s (bands at 118 k-points) on 4 vCPUs (Intel Xeon), summing to 44 s.", "r²SCAN single point with band energies, 2 runs (10 atoms, 4×4×4 k-mesh, bands at 320 k-points): 8 to 11 s each on 16 vCPUs (Intel Xeon).", "BoltzTraP2, band interpolation and Boltzmann transport (10 atoms, 6 bands, 156 irreducible k-points): 5 s on 4 vCPUs (AMD EPYC).", "Together these used 8.3 vCPU-minutes."]}}